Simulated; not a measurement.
{"formula": "CaS2", "space_group": "I4/mcm", "property": "relaxed structure and formation energy", "method": {"name": "r²SCAN", "program": "dft", "known_error": "On compounds other than oxides and halides in our tests, it missed measured formation enthalpies by 0.06 eV per atom and volumes by 1.6% on average. Its competing phases and elements may have used any of our builds. Put on one zero, their energies agreed within 0.13 meV per atom in nine of ten, but about one magnetic run in fifty ended in another state."}, "notes": ["A learned potential took the relaxation's first steps, and DFT finished it. No distortion of lower symmetry was looked for, except any that an order of spins or orbitals brings, so the crystal may be unstable against one.", "The hull is built from a list of measured and predicted phases of these elements, in the same method. Most of those were relaxed by a learned potential and then loosely by DFT, which in a few left the potential's cell as it was.", "The formation energy is relative to fcc Ca and orthorhombic S₈.", "The gap in r²SCAN is typically 20 to 30% too narrow, by our tests."], "caution": "Some of these results are doubtful; see the notes after them.", "structure": {"cell": {"a": 5.913, "c": 7.194}, "sites": [["Ca", "4a", 0, 0, 0.25], ["S", "8h", 0.1258, 0.6258, 0]], "relaxed_in": "r²SCAN", "before_relaxation": {"source": "a calculated one from the Alexandria database", "space_group": "I4/mcm", "cell": {"a": 5.922, "c": 7.257}, "sites": [["Ca", "4a", 0, 0, 0.25], ["S", "8h", 0.1262, 0.6262, 0]]}}, "values": {"formation_energy_eV_per_atom": -1.575, "energy_above_hull_meV_per_atom": 66, "cohesive_energy_eV_per_atom": 4.24, "band_gap_eV": 1.46, "gap_is_direct": false, "least_direct_gap_eV": 2.43, "density_g_per_cm3": 2.75, "volume_Å3_per_atom": 20.96, "magnetic_order": "none", "dimensions_of_bonding": 3, "is_polar": false, "nearest_neighbours_Å": {"S–S": 2.1, "Ca–S": 2.95}, "neighbours": {"Ca": "8 S at 2.95 Å", "S": "1 S at 2.10 Å and 4 Ca at 2.95 Å"}, "shortest_distances_of_other_pairs_Å": {"Ca–Ca": 3.6}, "lowest_mixture_of_other_formulas": [{"formula": "CaS", "space_group": "Fm-3m", "share_of_atoms": 0.667, "formation_energy_eV_per_atom": -2.461, "structure_is_from": "the Materials Project"}, {"formula": "S", "share_of_atoms": 0.333}], "energy_above_that_mixture_meV_per_atom": 66}, "notes_on_the_results": {"notes": ["Through its 8 S, Ca shares faces with 2 Ca, edges with 4 Ca, and corners with 8 Ca.", "Learned potentials relaxed some other structures of this formula and put them higher, and DFT didn't calculate them, so one may still be lower. The nearest is in space group C2/c, and is estimated to lie about 35 meV per atom higher.", "The relaxed crystal is itself among the listed phases, one built by analogy.", "No moments survive from a start with parallel spins.", "The band gap is indirect, from the zone-boundary point k = (0, 0, 1) to a point near k = (0.27, 0.27, 0). The least direct gap lies at Γ. Here k is in the reciprocal axes of the conventional cell."]}, "run_times": {"relaxation_and_ground_state": ["The learned potential PET-MAD, first guess at the structure, which DFT may not use (6 atoms): 10 s on 4 vCPUs (Intel Xeon).", "r²SCAN single point, 2 runs (6 atoms): 6 s (4×4×4 k-mesh, spin-polarised) and 6 s (7×7×7 k-mesh) on 4 vCPUs (AMD EPYC).", "r²SCAN relaxation (6 atoms, 4×4×4 k-mesh, 5 steps): 7 s on 4 vCPUs (AMD EPYC).", "r²SCAN single point with band energies, 3 runs (6 atoms, 4×4×4 k-mesh): from 5 s (bands at 17 k-points) to 8 s (bands at 63 k-points) on 4 vCPUs (AMD EPYC), summing to 20 s.", "Together these used 3.3 vCPU-minutes."]}}